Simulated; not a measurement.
{"material": "amorphous Zr₀.₈Ba₀.₂O₁.₈ on GaN", "family": "amorphous insulators on GaN and silicon carbide", "design": {"channel": "GaN", "host": "Zr", "guest": "Ba", "share": 0.2, "nitrogen": 0}, "what": "one periodic stack of amorphous Zr₀.₈Ba₀.₂O₁.₈ and GaN(0001), with two interfaces", "formula": "Ba7Ga120Zr28H18N120O72", "method": "Quenched from the melt with the learned potential PET-MAD, and partly relaxed in r²SCAN with the channel's inner planes held. The barriers use this stack's line-up, HSE06 edges for the channel, and dielectric-dependent PBE0 edges for the vibrating glass. The channel is two mirrored halves, whose backs are capped with hydrogen and face each other across a gap.", "check_against_measurements": {"summary": "Barriers for holes were compared with 18 photoemission values from three groups, mostly of simple oxides on GaN. A change of insulator within one group's values was 0.63 eV off, against 1.03 eV for predicting no change, but among the metal oxides alone it was hardly better than predicting no change. Barriers for electrons failed the same check (1.6 eV off, no better than no change), and oxynitrides, the interface's own dipole and the other properties are unchecked.", "properties": {"barrier for holes": {"bar": "missed, with an error in a change of 0.63 eV, where 0.5 was allowed and predicting no change gives 1.03", "least_change_taken_as_resolved": "0.65 eV"}}, "failed": {"barrier for electrons": "an error in a change of 1.63 eV, against a bar of 0.50 and 1.60 for predicting no change"}}, "known_limit": "Against 12 measured cases on GaN and SiC, ten of this method's conduction edges were within about 0.8 eV, as often high as low. MgO's was about 3 eV too low, and that of an oxide of Al and Ti 1.5 eV too high. So a change in the barrier for electrons between insulators was no better than predicting none.", "caveats": ["By our own rule, a cell is partly crystallised if its cations' strongest Bragg peak is over half a perfect crystal's. Glassy ones have 0.15 to 0.4 of it, and some lie between.", "The hybrid's gaps of these glasses can miss those of real films by about 2 eV either way. Silica's is 9.9 eV against a measured 8.9 (Afanas'ev and Stesmans, 2000), and MgO's barriers on GaN are 2.3 eV for holes and 0.1 for electrons, against a measured 1.2 and 2.8 (Supardan and colleagues, 2019)."], "against_photoemission": "This very pair wasn't compared. In the check's ZrO₂ on GaN, the insulator's conduction edge over the channel's valence edge is 0.32 eV below one group's measured value, and the barrier for holes is 0.75 eV above one group's measured value. This design may miss by another amount.", "quench_ps": 13.8, "partly_crystallised": false, "strongest_bragg_peak_of_the_cations": 0.299, "barriers_ev": {"electrons": 2.17, "holes": 0.649}, "r2scan_gap_at_one_k_point_ev": 2.251, "largest_force_left_ev_angstrom": 0.074, "structure_from_learned_potential": {"lattice_angstrom": [[9.567, 5.524, 0.0], [-9.567, 5.524, 0.0], [0.0, 0.0, 46.765]], "sites_fractional": [["Ga", 0.9998, 0.5003, 0.602], ["Ga", 0.1683, 0.8317, 0.5922], ["Ga", 0.0012, 0.9974, 0.6023], ["Ga", 0.1672, 0.3313, 0.5999], ["Ga", 0.334, 0.663, 0.5995], ["Ga", 0.3335, 0.164, 0.6018], ["Ga", 0.4992, 0.4971, 0.5984], ["Ga", 0.6661, 0.8283, 0.5993], ["Ga", 0.5056, 0.9992, 0.5989], ["Ga", 0.6663, 0.3298, 0.5998], ["Ga", 0.8329, 0.6619, 0.602], ["Ga", 0.8379, 0.1643, 0.5997], ["N", 0.1675, 0.6642, 0.5859], ["N", 0.3368, 0.9991, 0.5861], ["N", 0.1674, 0.1639, 0.5873], ["N", 0.3325, 0.4962, 0.5856], ["N", 0.499, 0.83, 0.5859], ["N", 0.4979, 0.3289, 0.5861], ["N", 0.6692, 0.6641, 0.586], ["N", 0.8351, 0.9945, 0.5863], ["N", 0.6714, 0.1665, 0.5858], ["N", 0.8345, 0.4978, 0.5869], ["N", 0.9991, 0.8299, 0.5872], ["N", 0.0017, 0.3348, 0.5867], ["Ga", 0.1665, 0.6641, 0.5437], ["Ga", 0.3357, 0.0022, 0.5437], ["Ga", 0.1667, 0.1662, 0.5452], ["Ga", 0.3331, 0.499, 0.5441], ["Ga", 0.5, 0.8329, 0.5443], ["Ga", 0.4996, 0.3326, 0.5446], ["Ga", 0.6672, 0.6664, 0.5444], ["Ga", 0.8336, 0.9993, 0.5447], ["Ga", 0.6681, 0.1675, 0.5443], ["Ga", 0.8336, 0.4997, 0.5451], ["Ga", 0.9973, 0.833, 0.5442], ["Ga", 0.0002, 0.3336, 0.5448], ["N", 0.0, 0.5, 0.5307], ["N", 0.1667, 0.8333, 0.5307], ["N", 0.0, 0.0, 0.5307], ["N", 0.1667, 0.3333, 0.5307], ["N", 0.3333, 0.6667, 0.5307], ["N", 0.3333, 0.1667, 0.5307], ["N", 0.5, 0.5, 0.5307], ["N", 0.6667, 0.8333, 0.5307], ["N", 0.5, 0.0, 0.5307], ["N", 0.6667, 0.3333, 0.5307], ["N", 0.8333, 0.6667, 0.5307], ["N", 0.8333, 0.1667, 0.5307], ["Ga", 0.0, 0.5, 0.4889], ["Ga", 0.1667, 0.8333, 0.4889], ["Ga", 0.0, 0.0, 0.4889], ["Ga", 0.1667, 0.3333, 0.4889], ["Ga", 0.3333, 0.6667, 0.4889], ["Ga", 0.3333, 0.1667, 0.4889], ["Ga", 0.5, 0.5, 0.4889], ["Ga", 0.6667, 0.8333, 0.4889], ["Ga", 0.5, 0.0, 0.4889], ["Ga", 0.6667, 0.3333, 0.4889], ["Ga", 0.8333, 0.6667, 0.4889], ["Ga", 0.8333, 0.1667, 0.4889], ["N", 0.1667, 0.6667, 0.4752], ["N", 0.3333, 1.0, 0.4752], ["N", 0.1667, 0.1667, 0.4752], ["N", 0.3333, 0.5, 0.4752], ["N", 0.5, 0.8333, 0.4752], ["N", 0.5, 0.3333, 0.4752], ["N", 0.6667, 0.6667, 0.4752], ["N", 0.8333, 1.0, 0.4752], ["N", 0.6667, 0.1667, 0.4752], ["N", 0.8333, 0.5, 0.4752], ["N", 0.0, 0.8333, 0.4752], ["N", 1.0, 0.3333, 0.4752], ["Ga", 0.1667, 0.6667, 0.4334], ["Ga", 0.3333, 1.0, 0.4334], ["Ga", 0.1667, 0.1667, 0.4334], ["Ga", 0.3333, 0.5, 0.4334], ["Ga", 0.5, 0.8333, 0.4334], ["Ga", 0.5, 0.3333, 0.4334], ["Ga", 0.6667, 0.6667, 0.4334], ["Ga", 0.8333, 1.0, 0.4334], ["Ga", 0.6667, 0.1667, 0.4334], ["Ga", 0.8333, 0.5, 0.4334], ["Ga", 0.0, 0.8333, 0.4334], ["Ga", 1.0, 0.3333, 0.4334], ["N", 0.0, 0.5, 0.4197], ["N", 0.1667, 0.8333, 0.4197], ["N", 0.0, 0.0, 0.4197], ["N", 0.1667, 0.3333, 0.4197], ["N", 0.3333, 0.6667, 0.4197], ["N", 0.3333, 0.1667, 0.4197], ["N", 0.5, 0.5, 0.4197], ["N", 0.6667, 0.8333, 0.4197], ["N", 0.5, 0.0, 0.4197], ["N", 0.6667, 0.3333, 0.4197], ["N", 0.8333, 0.6667, 0.4197], ["N", 0.8333, 0.1667, 0.4197], ["Ga", 0.0, 0.5, 0.3778], ["Ga", 0.1667, 0.8333, 0.3778], ["Ga", 0.0, 0.0, 0.3778], ["Ga", 0.1667, 0.3333, 0.3778], ["Ga", 0.3333, 0.6667, 0.3778], ["Ga", 0.3333, 0.1667, 0.3778], ["Ga", 0.5, 0.5, 0.3778], ["Ga", 0.6667, 0.8333, 0.3778], ["Ga", 0.5, 0.0, 0.3778], ["Ga", 0.6667, 0.3333, 0.3778], ["Ga", 0.8333, 0.6667, 0.3778], ["Ga", 0.8333, 0.1667, 0.3778], ["N", 0.1667, 0.6667, 0.3641], ["N", 0.3333, 1.0, 0.3641], ["N", 0.1667, 0.1667, 0.3641], ["N", 0.3333, 0.5, 0.3641], ["N", 0.5, 0.8333, 0.3641], ["N", 0.5, 0.3333, 0.3641], ["N", 0.6667, 0.6667, 0.3641], ["N", 0.8333, 1.0, 0.3641], ["N", 0.6667, 0.1667, 0.3641], ["N", 0.8333, 0.5, 0.3641], ["N", 0.0, 0.8333, 0.3641], ["N", 1.0, 0.3333, 0.3641], ["H", 0.3333, 1.0, 0.3423], ["H", 0.1667, 0.1667, 0.3423], ["H", 0.3333, 0.5, 0.3423], ["H", 0.5, 0.8333, 0.3423], ["H", 0.6667, 0.6667, 0.3423], ["H", 0.6667, 0.1667, 0.3423], ["H", 0.8333, 0.5, 0.3423], ["H", 0.0, 0.8333, 0.3423], ["H", 1.0, 0.3333, 0.3423], ["Ga", 0.0016, 0.4989, 0.0006], ["Ga", 0.1666, 0.8344, 0.9994], ["Ga", 0.9995, 0.0024, 0.0013], ["Ga", 0.1637, 0.332, 0.9997], ["Ga", 0.3315, 0.6648, 0.9988], ["Ga", 0.3261, 0.161, 0.9977], ["Ga", 0.4965, 0.5015, 0.9976], ["Ga", 0.6627, 0.8345, 0.0014], ["Ga", 0.4974, 0.9953, 0.9987], ["Ga", 0.6641, 0.3298, 0.0077], ["Ga", 0.8305, 0.6677, 0.9988], ["Ga", 0.8308, 0.1644, 0.0019], ["N", 0.1666, 0.6676, 0.0138], ["N", 0.3334, 0.0009, 0.0132], ["N", 0.1673, 0.1681, 0.0138], ["N", 0.331, 0.4985, 0.0132], ["N", 0.4951, 0.8305, 0.014], ["N", 0.4958, 0.3316, 0.0117], ["N", 0.6629, 0.6646, 0.0132], ["N", 0.8313, 0.9987, 0.015], ["N", 0.6612, 0.162, 0.0148], ["N", 0.8319, 0.5003, 0.0129], ["N", 0.9982, 0.8321, 0.0132], ["N", 0.9993, 0.3326, 0.0148], ["Ga", 0.1679, 0.6677, 0.0552], ["Ga", 0.3337, 0.0003, 0.0549], ["Ga", 0.167, 0.1672, 0.0554], ["Ga", 0.3329, 0.5002, 0.0549], ["Ga", 0.4988, 0.8326, 0.0555], ["Ga", 0.4967, 0.3332, 0.0555], ["Ga", 0.666, 0.6662, 0.055], ["Ga", 0.8333, 0.9995, 0.0561], ["Ga", 0.6656, 0.1638, 0.0566], ["Ga", 0.8354, 0.5023, 0.056], ["Ga", 0.0004, 0.8333, 0.0552], ["Ga", 0.0008, 0.3335, 0.0558], ["N", 0.0, 0.5, 0.0692], ["N", 0.1667, 0.8333, 0.0692], ["N", 0.0, 0.0, 0.0692], ["N", 0.1667, 0.3333, 0.0692], ["N", 0.3333, 0.6667, 0.0692], ["N", 0.3333, 0.1667, 0.0692], ["N", 0.5, 0.5, 0.0692], ["N", 0.6667, 0.8333, 0.0692], ["N", 0.5, 0.0, 0.0692], ["N", 0.6667, 0.3333, 0.0692], ["N", 0.8333, 0.6667, 0.0692], ["N", 0.8333, 0.1667, 0.0692], ["Ga", 0.0, 0.5, 0.1111], ["Ga", 0.1667, 0.8333, 0.1111], ["Ga", 0.0, 0.0, 0.1111], ["Ga", 0.1667, 0.3333, 0.1111], ["Ga", 0.3333, 0.6667, 0.1111], ["Ga", 0.3333, 0.1667, 0.1111], ["Ga", 0.5, 0.5, 0.1111], ["Ga", 0.6667, 0.8333, 0.1111], ["Ga", 0.5, 0.0, 0.1111], ["Ga", 0.6667, 0.3333, 0.1111], ["Ga", 0.8333, 0.6667, 0.1111], ["Ga", 0.8333, 0.1667, 0.1111], ["N", 0.1667, 0.6667, 0.1248], ["N", 0.3333, 1.0, 0.1248], ["N", 0.1667, 0.1667, 0.1248], ["N", 0.3333, 0.5, 0.1248], ["N", 0.5, 0.8333, 0.1248], ["N", 0.5, 0.3333, 0.1248], ["N", 0.6667, 0.6667, 0.1248], ["N", 0.8333, 1.0, 0.1248], ["N", 0.6667, 0.1667, 0.1248], ["N", 0.8333, 0.5, 0.1248], ["N", 0.0, 0.8333, 0.1248], ["N", 1.0, 0.3333, 0.1248], ["Ga", 0.1667, 0.6667, 0.1666], ["Ga", 0.3333, 1.0, 0.1666], ["Ga", 0.1667, 0.1667, 0.1666], ["Ga", 0.3333, 0.5, 0.1666], ["Ga", 0.5, 0.8333, 0.1666], ["Ga", 0.5, 0.3333, 0.1666], ["Ga", 0.6667, 0.6667, 0.1666], ["Ga", 0.8333, 1.0, 0.1666], ["Ga", 0.6667, 0.1667, 0.1666], ["Ga", 0.8333, 0.5, 0.1666], ["Ga", 0.0, 0.8333, 0.1666], ["Ga", 1.0, 0.3333, 0.1666], ["N", 0.0, 0.5, 0.1803], ["N", 0.1667, 0.8333, 0.1803], ["N", 0.0, 0.0, 0.1803], ["N", 0.1667, 0.3333, 0.1803], ["N", 0.3333, 0.6667, 0.1803], ["N", 0.3333, 0.1667, 0.1803], ["N", 0.5, 0.5, 0.1803], ["N", 0.6667, 0.8333, 0.1803], ["N", 0.5, 0.0, 0.1803], ["N", 0.6667, 0.3333, 0.1803], ["N", 0.8333, 0.6667, 0.1803], ["N", 0.8333, 0.1667, 0.1803], ["Ga", 0.0, 0.5, 0.2221], ["Ga", 0.1667, 0.8333, 0.2221], ["Ga", 0.0, 0.0, 0.2221], ["Ga", 0.1667, 0.3333, 0.2221], ["Ga", 0.3333, 0.6667, 0.2221], ["Ga", 0.3333, 0.1667, 0.2221], ["Ga", 0.5, 0.5, 0.2221], ["Ga", 0.6667, 0.8333, 0.2221], ["Ga", 0.5, 0.0, 0.2221], ["Ga", 0.6667, 0.3333, 0.2221], ["Ga", 0.8333, 0.6667, 0.2221], ["Ga", 0.8333, 0.1667, 0.2221], ["N", 0.1667, 0.6667, 0.2358], ["N", 0.3333, 1.0, 0.2358], ["N", 0.1667, 0.1667, 0.2358], ["N", 0.3333, 0.5, 0.2358], ["N", 0.5, 0.8333, 0.2358], ["N", 0.5, 0.3333, 0.2358], ["N", 0.6667, 0.6667, 0.2358], ["N", 0.8333, 1.0, 0.2358], ["N", 0.6667, 0.1667, 0.2358], ["N", 0.8333, 0.5, 0.2358], ["N", 0.0, 0.8333, 0.2358], ["N", 1.0, 0.3333, 0.2358], ["H", 0.3333, 1.0, 0.2576], ["H", 0.1667, 0.1667, 0.2576], ["H", 0.3333, 0.5, 0.2576], ["H", 0.5, 0.8333, 0.2576], ["H", 0.6667, 0.6667, 0.2576], ["H", 0.6667, 0.1667, 0.2576], ["H", 0.8333, 0.5, 0.2576], ["H", 0.0, 0.8333, 0.2576], ["H", 1.0, 0.3333, 0.2576], ["O", 0.6414, 0.0183, 0.9039], ["O", 0.6852, 0.0116, 0.7396], ["O", 0.6673, 0.8552, 0.9622], ["O", 0.5088, 0.2301, 0.8038], ["O", 0.9523, 0.147, 0.7495], ["O", 0.9669, 0.6075, 0.8525], ["O", 0.1732, 0.5481, 0.8529], ["Zr", 0.356, 0.0867, 0.7783], ["Ba", 0.3892, 0.2193, 0.8587], ["O", 0.8518, 0.1402, 0.6382], ["Zr", 0.3798, 0.6099, 0.8604], ["Zr", 0.8662, 0.5012, 0.7624], ["Zr", 0.6627, 0.1725, 0.8111], ["O", 0.994, 0.0118, 0.9621], ["O", 0.235, 0.6358, 0.7996], ["O", 0.1807, 0.8339, 0.9602], ["O", 0.8224, 0.6452, 0.6411], ["O", 0.6425, 0.327, 0.6388], ["O", 0.6564, 0.1243, 0.691], ["O", 0.0284, 0.5274, 0.6406], ["O", 0.5029, 0.9976, 0.7933], ["Zr", 0.7804, 0.9652, 0.7721], ["O", 0.9871, 0.678, 0.7381], ["Zr", 0.4882, 0.9418, 0.7206], ["O", 0.299, 0.1329, 0.9584], ["O", 0.5242, 0.1908, 0.9136], ["O", 0.4307, 0.4771, 0.8481], ["Zr", 0.5385, 0.8482, 0.9272], ["Zr", 0.1749, 0.1913, 0.7444], ["O", 0.5387, 0.8371, 0.6895], ["Zr", 0.4834, 0.6594, 0.6664], ["O", 0.8253, 0.1866, 0.9642], ["O", 0.9631, 0.6558, 0.7952], ["O", 0.4812, 0.7708, 0.8356], ["O", 0.6581, 0.3797, 0.8718], ["O", 0.188, 0.988, 0.7412], ["O", 0.1554, 0.3278, 0.9596], ["Zr", 0.9663, 0.3084, 0.9375], ["Zr", 0.0493, 0.8345, 0.7663], ["Zr", 0.6553, 0.5006, 0.6608], ["Zr", 0.9975, 0.478, 0.8782], ["O", 0.0196, 0.0002, 0.6414], ["O", 0.6387, 0.8189, 0.6386], ["O", 0.5911, 0.114, 0.8496], ["O", 0.0268, 0.6624, 0.9059], ["O", 0.2964, 0.3127, 0.9105], ["O", 0.6827, 0.4808, 0.7568], ["O", 0.8148, 0.6745, 0.9594], ["Zr", 0.491, 0.1445, 0.6641], ["O", 0.1554, 0.328, 0.6404], ["O", 0.8763, 0.2904, 0.8607], ["Zr", 0.1282, 0.7068, 0.8233], ["O", 0.4768, 0.4923, 0.9585], ["O", 0.3107, 0.5545, 0.691], ["O", 0.3396, 0.1338, 0.6402], ["Zr", 0.1361, 0.1217, 0.9272], ["O", 0.7996, 0.3374, 0.7333], ["Ba", 0.0745, 0.3427, 0.8009], ["Zr", 0.8449, 0.1878, 0.7183], ["O", 0.5374, 0.0216, 0.638], ["O", 0.6016, 0.6009, 0.6899], ["O", 0.6892, 0.8011, 0.9103], ["O", 0.1384, 0.488, 0.9133], ["Zr", 0.1467, 0.4783, 0.6637], ["O", 0.2199, 0.8823, 0.7926], ["O", 0.4961, 0.9848, 0.9597], ["Zr", 0.0438, 0.8218, 0.8795], ["O", 0.02, 0.5053, 0.9618], ["O", 0.3422, 0.8359, 0.9158], ["O", 0.1939, 0.8671, 0.8507], ["O", 0.4967, 0.108, 0.7448], ["O", 0.564, 0.3264, 0.6902], ["Zr", 0.8291, 0.8443, 0.9407], ["O", 0.7922, 0.0783, 0.8061], ["O", 0.3916, 0.7892, 0.7477], ["O", 0.5994, 0.779, 0.7797], ["Ba", 0.451, 0.565, 0.7397], ["O", 0.1366, 0.14, 0.6997], ["Zr", 0.0282, 0.1498, 0.6669], ["Ba", 0.8065, 0.9803, 0.8679], ["O", 0.8463, 0.0366, 0.6898], ["O", 0.2022, 0.1352, 0.7858], ["Ba", 0.7239, 0.5691, 0.8312], ["O", 0.007, 0.3165, 0.6895], ["Zr", 0.3697, 0.0245, 0.9323], ["Zr", 0.687, 0.997, 0.662], ["O", 0.9954, 0.1752, 0.9129], ["O", 0.3313, 0.6558, 0.9587], ["Zr", 0.3218, 0.4772, 0.9325], ["O", 0.4262, 0.6415, 0.9038], ["O", 0.3959, 0.2792, 0.7442], ["O", 0.2266, 0.0253, 0.9028], ["O", 0.3713, 0.9842, 0.6912], ["Ba", 0.6543, 0.4655, 0.9223], ["Zr", 0.5787, 0.3048, 0.7319], ["Zr", 0.1648, 0.6742, 0.9363], ["O", 0.9753, 0.923, 0.9096], ["Ba", 0.1099, 0.8903, 0.6885], ["O", 0.5073, 0.5105, 0.6381], ["Zr", 0.4344, 0.7955, 0.7924], ["Zr", 0.684, 0.215, 0.8855], ["O", 0.8303, 0.3599, 0.7949], ["O", 0.8479, 0.3616, 0.9124], ["O", 0.3232, 0.6336, 0.6382], ["O", 0.8895, 0.8055, 0.8567], ["O", 0.8995, 0.8792, 0.7724], ["O", 0.2134, 0.3767, 0.7555]]}, "structure_after_r2scan": {"lattice_angstrom": [[9.567, 5.524, 0.0], [-9.567, 5.524, 0.0], [0.0, 0.0, 46.765]], "sites_fractional": [["Ga", 0.0031, 0.5028, 0.6018], ["Ga", 0.1712, 0.8339, 0.593], ["Ga", 0.0053, 0.0012, 0.6029], ["Ga", 0.171, 0.3341, 0.6002], ["Ga", 0.3379, 0.6664, 0.5996], ["Ga", 0.3379, 0.1666, 0.6027], ["Ga", 0.5025, 0.5003, 0.5991], ["Ga", 0.67, 0.8319, 0.5998], ["Ga", 0.5104, 0.0027, 0.6], ["Ga", 0.6699, 0.3337, 0.5996], ["Ga", 0.8363, 0.6651, 0.6017], ["Ga", 0.8419, 0.1675, 0.6002], ["N", 0.171, 0.667, 0.5859], ["N", 0.3404, 0.0012, 0.5867], ["N", 0.1718, 0.1667, 0.5875], ["N", 0.3359, 0.4992, 0.5858], ["N", 0.5033, 0.8339, 0.5861], ["N", 0.5006, 0.332, 0.5863], ["N", 0.6716, 0.667, 0.5862], ["N", 0.8389, 0.9977, 0.5866], ["N", 0.675, 0.1694, 0.586], ["N", 0.838, 0.501, 0.5866], ["N", 0.0027, 0.8337, 0.5872], ["N", 0.0055, 0.3372, 0.5867], ["Ga", 0.1669, 0.6646, 0.5439], ["Ga", 0.3363, 0.0025, 0.5442], ["Ga", 0.1675, 0.1667, 0.5455], ["Ga", 0.3335, 0.4993, 0.5444], ["Ga", 0.5006, 0.8335, 0.5446], ["Ga", 0.4997, 0.333, 0.5449], ["Ga", 0.6674, 0.6669, 0.5447], ["Ga", 0.8342, 0.9997, 0.545], ["Ga", 0.6686, 0.1677, 0.5446], ["Ga", 0.8341, 0.5002, 0.5451], ["Ga", 0.9979, 0.8335, 0.5445], ["Ga", 0.0006, 0.3339, 0.545], ["N", 0.0, 0.5, 0.5307], ["N", 0.1667, 0.8333, 0.5307], ["N", 0.0, 0.0, 0.5307], ["N", 0.1667, 0.3333, 0.5307], ["N", 0.3333, 0.6667, 0.5307], ["N", 0.3333, 0.1667, 0.5307], ["N", 0.5, 0.5, 0.5307], ["N", 0.6667, 0.8333, 0.5307], ["N", 0.5, 0.0, 0.5307], ["N", 0.6667, 0.3333, 0.5307], ["N", 0.8333, 0.6667, 0.5307], ["N", 0.8333, 0.1667, 0.5307], ["Ga", 0.0, 0.5, 0.4889], ["Ga", 0.1667, 0.8333, 0.4889], ["Ga", 0.0, 0.0, 0.4889], ["Ga", 0.1667, 0.3333, 0.4889], ["Ga", 0.3333, 0.6667, 0.4889], ["Ga", 0.3333, 0.1667, 0.4889], ["Ga", 0.5, 0.5, 0.4889], ["Ga", 0.6667, 0.8333, 0.4889], ["Ga", 0.5, 0.0, 0.4889], ["Ga", 0.6667, 0.3333, 0.4889], ["Ga", 0.8333, 0.6667, 0.4889], ["Ga", 0.8333, 0.1667, 0.4889], ["N", 0.1667, 0.6667, 0.4752], ["N", 0.3333, 1.0, 0.4752], ["N", 0.1667, 0.1667, 0.4752], ["N", 0.3333, 0.5, 0.4752], ["N", 0.5, 0.8333, 0.4752], ["N", 0.5, 0.3333, 0.4752], ["N", 0.6667, 0.6667, 0.4752], ["N", 0.8333, 1.0, 0.4752], ["N", 0.6667, 0.1667, 0.4752], ["N", 0.8333, 0.5, 0.4752], ["N", 0.0, 0.8333, 0.4752], ["N", 1.0, 0.3333, 0.4752], ["Ga", 0.1667, 0.6667, 0.4334], ["Ga", 0.3333, 1.0, 0.4334], ["Ga", 0.1667, 0.1667, 0.4334], ["Ga", 0.3333, 0.5, 0.4334], ["Ga", 0.5, 0.8333, 0.4334], ["Ga", 0.5, 0.3333, 0.4334], ["Ga", 0.6667, 0.6667, 0.4334], ["Ga", 0.8333, 1.0, 0.4334], ["Ga", 0.6667, 0.1667, 0.4334], ["Ga", 0.8333, 0.5, 0.4334], ["Ga", 0.0, 0.8333, 0.4334], ["Ga", 1.0, 0.3333, 0.4334], ["N", 0.0, 0.5, 0.4197], ["N", 0.1667, 0.8333, 0.4197], ["N", 0.0, 0.0, 0.4197], ["N", 0.1667, 0.3333, 0.4197], ["N", 0.3333, 0.6667, 0.4197], ["N", 0.3333, 0.1667, 0.4197], ["N", 0.5, 0.5, 0.4197], ["N", 0.6667, 0.8333, 0.4197], ["N", 0.5, 0.0, 0.4197], ["N", 0.6667, 0.3333, 0.4197], ["N", 0.8333, 0.6667, 0.4197], ["N", 0.8333, 0.1667, 0.4197], ["Ga", 0.0, 0.5, 0.3778], ["Ga", 0.1667, 0.8333, 0.3778], ["Ga", 0.0, 0.0, 0.3778], ["Ga", 0.1667, 0.3333, 0.3778], ["Ga", 0.3333, 0.6667, 0.3778], ["Ga", 0.3333, 0.1667, 0.3778], ["Ga", 0.5, 0.5, 0.3778], ["Ga", 0.6667, 0.8333, 0.3778], ["Ga", 0.5, 0.0, 0.3778], ["Ga", 0.6667, 0.3333, 0.3778], ["Ga", 0.8333, 0.6667, 0.3778], ["Ga", 0.8333, 0.1667, 0.3778], ["N", 0.1667, 0.6667, 0.3641], ["N", 0.3333, 1.0, 0.3641], ["N", 0.1667, 0.1667, 0.3641], ["N", 0.3333, 0.5, 0.3641], ["N", 0.5, 0.8333, 0.3641], ["N", 0.5, 0.3333, 0.3641], ["N", 0.6667, 0.6667, 0.3641], ["N", 0.8333, 1.0, 0.3641], ["N", 0.6667, 0.1667, 0.3641], ["N", 0.8333, 0.5, 0.3641], ["N", 0.0, 0.8333, 0.3641], ["N", 1.0, 0.3333, 0.3641], ["H", 0.3333, 1.0, 0.3423], ["H", 0.1667, 0.1667, 0.3423], ["H", 0.3333, 0.5, 0.3423], ["H", 0.5, 0.8333, 0.3423], ["H", 0.6667, 0.6667, 0.3423], ["H", 0.6667, 0.1667, 0.3423], ["H", 0.8333, 0.5, 0.3423], ["H", 0.0, 0.8333, 0.3423], ["H", 1.0, 0.3333, 0.3423], ["Ga", 0.9994, 0.4997, 0.0004], ["Ga", 0.1641, 0.8347, 0.9992], ["Ga", 0.9971, 0.0032, 0.0009], ["Ga", 0.1612, 0.3324, 0.9989], ["Ga", 0.3293, 0.6658, 0.9979], ["Ga", 0.3233, 0.1611, 0.9975], ["Ga", 0.4934, 0.503, 0.9968], ["Ga", 0.6603, 0.836, 0.0013], ["Ga", 0.4944, 0.9958, 0.9985], ["Ga", 0.6627, 0.3304, 0.0071], ["Ga", 0.8279, 0.669, 0.9986], ["Ga", 0.8287, 0.1656, 0.0014], ["N", 0.1652, 0.6682, 0.0135], ["N", 0.3308, 0.0013, 0.0132], ["N", 0.1649, 0.169, 0.0136], ["N", 0.3283, 0.4992, 0.0127], ["N", 0.4922, 0.8309, 0.0139], ["N", 0.494, 0.3329, 0.0112], ["N", 0.66, 0.6654, 0.013], ["N", 0.8295, 0.0001, 0.0148], ["N", 0.6588, 0.1622, 0.0147], ["N", 0.8301, 0.5015, 0.0129], ["N", 0.9961, 0.8331, 0.0131], ["N", 0.9977, 0.3334, 0.0145], ["Ga", 0.1679, 0.6677, 0.055], ["Ga", 0.3332, 0.0002, 0.0547], ["Ga", 0.1666, 0.1675, 0.0551], ["Ga", 0.3324, 0.5003, 0.0545], ["Ga", 0.4982, 0.8325, 0.0553], ["Ga", 0.4964, 0.3333, 0.0551], ["Ga", 0.6654, 0.6662, 0.0548], ["Ga", 0.8331, 0.9998, 0.0559], ["Ga", 0.6653, 0.1638, 0.0564], ["Ga", 0.8352, 0.5024, 0.0558], ["Ga", 0.0, 0.8334, 0.055], ["Ga", 0.0008, 0.3335, 0.0555], ["N", 0.0, 0.5, 0.0692], ["N", 0.1667, 0.8333, 0.0692], ["N", 0.0, 0.0, 0.0692], ["N", 0.1667, 0.3333, 0.0692], ["N", 0.3333, 0.6667, 0.0692], ["N", 0.3333, 0.1667, 0.0692], ["N", 0.5, 0.5, 0.0692], ["N", 0.6667, 0.8333, 0.0692], ["N", 0.5, 0.0, 0.0692], ["N", 0.6667, 0.3333, 0.0692], ["N", 0.8333, 0.6667, 0.0692], ["N", 0.8333, 0.1667, 0.0692], ["Ga", 0.0, 0.5, 0.1111], ["Ga", 0.1667, 0.8333, 0.1111], ["Ga", 0.0, 0.0, 0.1111], ["Ga", 0.1667, 0.3333, 0.1111], ["Ga", 0.3333, 0.6667, 0.1111], ["Ga", 0.3333, 0.1667, 0.1111], ["Ga", 0.5, 0.5, 0.1111], ["Ga", 0.6667, 0.8333, 0.1111], ["Ga", 0.5, 0.0, 0.1111], ["Ga", 0.6667, 0.3333, 0.1111], ["Ga", 0.8333, 0.6667, 0.1111], ["Ga", 0.8333, 0.1667, 0.1111], ["N", 0.1667, 0.6667, 0.1248], ["N", 0.3333, 1.0, 0.1248], ["N", 0.1667, 0.1667, 0.1248], ["N", 0.3333, 0.5, 0.1248], ["N", 0.5, 0.8333, 0.1248], ["N", 0.5, 0.3333, 0.1248], ["N", 0.6667, 0.6667, 0.1248], ["N", 0.8333, 1.0, 0.1248], ["N", 0.6667, 0.1667, 0.1248], ["N", 0.8333, 0.5, 0.1248], ["N", 0.0, 0.8333, 0.1248], ["N", 1.0, 0.3333, 0.1248], ["Ga", 0.1667, 0.6667, 0.1666], ["Ga", 0.3333, 1.0, 0.1666], ["Ga", 0.1667, 0.1667, 0.1666], ["Ga", 0.3333, 0.5, 0.1666], ["Ga", 0.5, 0.8333, 0.1666], ["Ga", 0.5, 0.3333, 0.1666], ["Ga", 0.6667, 0.6667, 0.1666], ["Ga", 0.8333, 1.0, 0.1666], ["Ga", 0.6667, 0.1667, 0.1666], ["Ga", 0.8333, 0.5, 0.1666], ["Ga", 0.0, 0.8333, 0.1666], ["Ga", 1.0, 0.3333, 0.1666], ["N", 0.0, 0.5, 0.1803], ["N", 0.1667, 0.8333, 0.1803], ["N", 0.0, 0.0, 0.1803], ["N", 0.1667, 0.3333, 0.1803], ["N", 0.3333, 0.6667, 0.1803], ["N", 0.3333, 0.1667, 0.1803], ["N", 0.5, 0.5, 0.1803], ["N", 0.6667, 0.8333, 0.1803], ["N", 0.5, 0.0, 0.1803], ["N", 0.6667, 0.3333, 0.1803], ["N", 0.8333, 0.6667, 0.1803], ["N", 0.8333, 0.1667, 0.1803], ["Ga", 0.0, 0.5, 0.2221], ["Ga", 0.1667, 0.8333, 0.2221], ["Ga", 0.0, 0.0, 0.2221], ["Ga", 0.1667, 0.3333, 0.2221], ["Ga", 0.3333, 0.6667, 0.2221], ["Ga", 0.3333, 0.1667, 0.2221], ["Ga", 0.5, 0.5, 0.2221], ["Ga", 0.6667, 0.8333, 0.2221], ["Ga", 0.5, 0.0, 0.2221], ["Ga", 0.6667, 0.3333, 0.2221], ["Ga", 0.8333, 0.6667, 0.2221], ["Ga", 0.8333, 0.1667, 0.2221], ["N", 0.1667, 0.6667, 0.2358], ["N", 0.3333, 1.0, 0.2358], ["N", 0.1667, 0.1667, 0.2358], ["N", 0.3333, 0.5, 0.2358], ["N", 0.5, 0.8333, 0.2358], ["N", 0.5, 0.3333, 0.2358], ["N", 0.6667, 0.6667, 0.2358], ["N", 0.8333, 1.0, 0.2358], ["N", 0.6667, 0.1667, 0.2358], ["N", 0.8333, 0.5, 0.2358], ["N", 0.0, 0.8333, 0.2358], ["N", 1.0, 0.3333, 0.2358], ["H", 0.3333, 1.0, 0.2576], ["H", 0.1667, 0.1667, 0.2576], ["H", 0.3333, 0.5, 0.2576], ["H", 0.5, 0.8333, 0.2576], ["H", 0.6667, 0.6667, 0.2576], ["H", 0.6667, 0.1667, 0.2576], ["H", 0.8333, 0.5, 0.2576], ["H", 0.0, 0.8333, 0.2576], ["H", 1.0, 0.3333, 0.2576], ["O", 0.6288, 0.0176, 0.9052], ["O", 0.7111, 0.0325, 0.7409], ["O", 0.6613, 0.8583, 0.9625], ["O", 0.5513, 0.2602, 0.8053], ["O", 0.9798, 0.1701, 0.7498], ["O", 0.965, 0.6244, 0.8524], ["O", 0.1631, 0.5672, 0.8549], ["Zr", 0.3951, 0.1035, 0.782], ["Ba", 0.3769, 0.2254, 0.8587], ["O", 0.8636, 0.1489, 0.6385], ["Zr", 0.3721, 0.6204, 0.8564], ["Zr", 0.897, 0.5201, 0.7618], ["Zr", 0.7066, 0.2073, 0.8162], ["O", 0.986, 0.0122, 0.9619], ["O", 0.2858, 0.6661, 0.8089], ["O", 0.1735, 0.8329, 0.9601], ["O", 0.8295, 0.6527, 0.6406], ["O", 0.6514, 0.3366, 0.6384], ["O", 0.675, 0.1359, 0.6915], ["O", 0.0362, 0.5325, 0.6401], ["O", 0.5439, 0.0274, 0.796], ["Zr", 0.8156, 0.9946, 0.7734], ["O", 0.0194, 0.7059, 0.7386], ["Zr", 0.5138, 0.9623, 0.7226], ["O", 0.292, 0.1323, 0.9585], ["O", 0.5112, 0.1919, 0.9138], ["O", 0.3674, 0.4561, 0.843], ["Zr", 0.5276, 0.8453, 0.9275], ["Zr", 0.2099, 0.2145, 0.7463], ["O", 0.554, 0.8486, 0.6912], ["Zr", 0.494, 0.6708, 0.6671], ["O", 0.8196, 0.1905, 0.964], ["O", 0.9932, 0.6749, 0.7953], ["O", 0.5297, 0.786, 0.838], ["O", 0.644, 0.3825, 0.8718], ["O", 0.2243, 0.0135, 0.7443], ["O", 0.149, 0.3267, 0.9588], ["Zr", 0.9604, 0.31, 0.9368], ["Zr", 0.0821, 0.857, 0.7682], ["Zr", 0.6648, 0.5096, 0.661], ["Zr", 0.9817, 0.4858, 0.8775], ["O", 0.0323, 0.0104, 0.6417], ["O", 0.6491, 0.8286, 0.6391], ["O", 0.5905, 0.1089, 0.8509], ["O", 0.0128, 0.6626, 0.9061], ["O", 0.2892, 0.3121, 0.9098], ["O", 0.7137, 0.5026, 0.7583], ["O", 0.8089, 0.6763, 0.9595], ["Zr", 0.5089, 0.1563, 0.6649], ["O", 0.1682, 0.3368, 0.6404], ["O", 0.8538, 0.3082, 0.8551], ["Zr", 0.1456, 0.7235, 0.8257], ["O", 0.4687, 0.4958, 0.9577], ["O", 0.3208, 0.5684, 0.6911], ["O", 0.3541, 0.1412, 0.6409], ["Zr", 0.1269, 0.1231, 0.9271], ["O", 0.8264, 0.3603, 0.7323], ["Ba", 0.1153, 0.3589, 0.8051], ["Zr", 0.8683, 0.2054, 0.719], ["O", 0.5506, 0.0299, 0.6388], ["O", 0.6115, 0.6103, 0.69], ["O", 0.674, 0.7934, 0.911], ["O", 0.1275, 0.4888, 0.9131], ["Zr", 0.158, 0.488, 0.6633], ["O", 0.2521, 0.9, 0.7953], ["O", 0.4857, 0.9834, 0.9597], ["Zr", 0.0333, 0.8263, 0.8792], ["O", 0.0133, 0.5055, 0.9616], ["O", 0.3311, 0.8336, 0.9153], ["O", 0.194, 0.8805, 0.8522], ["O", 0.5222, 0.1337, 0.7462], ["O", 0.5916, 0.3406, 0.6904], ["Zr", 0.8193, 0.8443, 0.9406], ["O", 0.826, 0.1047, 0.8081], ["O", 0.4205, 0.8143, 0.7513], ["O", 0.6363, 0.8066, 0.781], ["Ba", 0.4711, 0.5901, 0.7407], ["O", 0.1552, 0.1528, 0.7011], ["Zr", 0.0474, 0.1601, 0.6681], ["Ba", 0.7766, 0.9655, 0.8653], ["O", 0.8648, 0.0493, 0.6905], ["O", 0.2525, 0.1681, 0.7881], ["Ba", 0.7343, 0.5739, 0.8273], ["O", 0.0251, 0.3273, 0.6893], ["Zr", 0.3582, 0.0214, 0.9322], ["Zr", 0.7036, 0.0072, 0.6632], ["O", 0.9888, 0.1778, 0.9121], ["O", 0.3271, 0.6585, 0.9577], ["Zr", 0.3137, 0.4786, 0.9306], ["O", 0.4118, 0.6352, 0.9007], ["O", 0.4235, 0.3192, 0.7395], ["O", 0.2156, 0.0246, 0.9033], ["O", 0.3932, 1.0, 0.693], ["Ba", 0.6447, 0.4667, 0.9228], ["Zr", 0.6034, 0.3297, 0.7326], ["Zr", 0.1549, 0.6737, 0.9356], ["O", 0.9631, 0.9226, 0.9094], ["Ba", 0.1338, 0.9067, 0.6921], ["O", 0.5136, 0.5177, 0.6385], ["Zr", 0.4763, 0.8262, 0.7956], ["Zr", 0.6665, 0.2129, 0.8862], ["O", 0.8654, 0.3855, 0.7945], ["O", 0.84, 0.3573, 0.9108], ["O", 0.3335, 0.6452, 0.6384], ["O", 0.8854, 0.8141, 0.855], ["O", 0.9401, 0.913, 0.7733], ["O", 0.2387, 0.3958, 0.7588]]}, "definitions": "The barrier for holes is the channel's valence edge less the insulator's, and that for electrons is the insulator's conduction edge less the channel's. By our own rule, the glass's valence edge passes over one filled level for every 20 anions, which in oxides usually puts it 0.2 to 0.7 eV under the highest, and with nitrogen can put it further. Its conduction edge passes over up to as many empty levels that are spread over fewer than ten atoms.", "run_times": ["r²SCAN and HSE06 on the channel's crystal (4 atoms): 11 s on 16 vCPUs (Intel Xeon).", "melt, quench and vibrations of the glass with PET-MAD, 6 runs (98 atoms): 1,676 to 2,927 s each on 4 vCPUs (AMD EPYC).", "r²SCAN relaxation of the glass in the DFT code, 6 runs (98 atoms): 143 to 767 s each on 16 vCPUs (AMD EPYC, Intel Xeon).", "levels of the glass in the DFT code, once with HSE06 and twice with dielectric-dependent PBE0, 6 runs (98 atoms): 213 to 556 s each on 16 vCPUs (AMD EPYC, Intel Xeon).", "melt and quench of the insulator on the channel with PET-MAD, 10 runs (275 atoms): 570 to 2,862 s each on 16 vCPUs (AMD EPYC, Intel Xeon).", "r²SCAN relaxation of the stack in the DFT code, 10 runs (365 atoms): 287 to 977 s each on 16 vCPUs (AMD EPYC, Intel Xeon)."]}